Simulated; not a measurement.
{"formula": "Sr5Ge2Bi2", "space_group": "Cmce", "property": "relaxed structure and formation energy", "method": {"name": "r²SCAN+rVV10", "program": "dft", "known_error": "On compounds with a large volume per atom in our tests, it missed measured formation enthalpies by 0.06 eV per atom and volumes by 1.7% on average. Its competing phases and elements may have used any of our builds. Put on one zero, their energies agreed within 0.13 meV per atom in nine of ten, but about one magnetic run in fifty ended in another state."}, "notes": ["A learned potential took the relaxation's first steps, and DFT finished it. No distortion of lower symmetry was looked for, except any that an order of spins or orbitals brings, so the crystal may be unstable against one.", "The hull is built from a list of measured and predicted phases of these elements, in the same method. Most of those were relaxed by a learned potential and then loosely by DFT, which in a few left the potential's cell as it was.", "Without spin–orbit coupling, which lowers free atoms of Tl, Pb, Bi and Po, the cohesive energy is too high.", "A label such as Sr1 counts that element's sites, in the structure's order.", "Our list of phases has no other structure of this formula, so none was compared."], "caution": "Some of these results are doubtful; see the notes after them.", "values": {"formation_energy_eV_per_atom": -0.875, "energy_above_hull_meV_per_atom": 75, "cohesive_energy_eV_per_atom": 3.42, "band_gap_eV": 0.0, "states_at_fermi_level_per_eV_per_atom": 0.15, "unenhanced_sommerfeld_coefficient_mJ_per_K2_per_mol_of_atoms": 0.36, "density_g_per_cm3": 5.33, "volume_Å3_per_atom": 34.65, "magnetic_order": "antiferromagnetic", "kind_of_order_is_decided_in_this_method": true, "net_moment_μB_per_formula_unit": 0.0, "formation_energy_with_spin_orbit_eV_per_atom": -0.872, "band_gap_with_spin_orbit_eV": 0.0, "states_at_fermi_level_with_spin_orbit_per_eV_per_atom": 0.25, "dimensions_of_bonding": 3, "is_polar": false, "nearest_neighbours_Å": {"Ge–Ge": 2.47, "Sr–Bi": 3.34}, "neighbours": {"Sr1": "2 Bi at 3.38 Å, 4 Ge (2 at 3.52 and 2 at 3.53 Å) and 8 Sr (4 at 3.96 and 4 at 3.97 Å)", "Sr2": "3 Bi (1 at 3.34, 1 at 3.35 and 1 at 3.42 Å), 3 Ge (1 at 3.37, 1 at 3.38 and 1 at 3.63 Å) and 3 Sr (1 at 3.96, 1 at 3.97 and 1 at 3.98 Å)", "Ge": "1 Ge at 2.47 Å and 8 Sr at 3.37 to 3.63 Å", "Bi": "7 Sr at 3.34 to 3.42 Å"}, "lowest_mixture_of_other_formulas": [{"formula": "Sr3Bi2", "space_group": "R-3", "share_of_atoms": 0.556, "formation_energy_eV_per_atom": -1.116, "structure_is_by_analogy": true}, {"formula": "SrGe", "space_group": "Cmcm", "share_of_atoms": 0.444, "formation_energy_eV_per_atom": -0.741, "structure_is_from": "the Materials Project"}], "energy_above_that_mixture_meV_per_atom": 75}, "structure": {"cell": {"a": 16.923, "b": 8.591, "c": 8.579}, "sites": [["Sr", "4a", 0, 0, 0], ["Sr", "16g", 0.1395, 0.1718, 0.3301], ["Ge", "8f", 0, 0.1017, 0.602], ["Bi", "8d", 0.1999, 0, 0]], "relaxed_in": "r²SCAN+rVV10", "before_relaxation": {"source": "a calculated one from the Alexandria database", "space_group": "Cmce", "cell": {"a": 17.057, "b": 8.698, "c": 8.619}, "sites": [["Sr", "4a", 0, 0, 0], ["Sr", "16g", 0.1375, 0.174, 0.3286], ["Ge", "8f", 0, 0.1029, 0.6039], ["Bi", "8d", 0.202, 0, 0]]}}, "notes_on_the_results": {"notes": ["The values with spin–orbit coupling rest on a further run, with no atom moved and the spins started along c. All the others leave it out. The coupling's change in the states at the Fermi level is only rough, above all near a band's edge, since its tetrahedra aren't corrected for the bands' curvature.", "The states at the Fermi level are averaged over about 0.1 eV. Its bands overlap so little that this average may be what gives it most of them, so they and the Sommerfeld coefficient are only rough.", "The formation energy is relative to fcc Sr (ferromagnetic in r²SCAN+rVV10, unlike the real metal; the moments lower that metal by about 8 meV per Sr atom), diamond Ge and rhombohedral Bi.", "DFT often gives a metal weak moments that the real one lacks, so this one's may not be real.", "It has no gap, as the valence and conduction bands overlap, by at least 0.03 eV.", "With spin–orbit coupling it has no gap, as the valence and conduction bands touch. Without it there is none, as they overlap by at least 0.03 eV.", "Its bands, in r²SCAN+rVV10, touch or overlap only slightly, and that functional can close a real gap."]}, "run_times": {"relaxation_and_ground_state": ["The learned potential PET-MAD, first guess at the structure, which DFT may not use (18 atoms): 18 s on 4 vCPUs (AMD EPYC).", "r²SCAN+rVV10 single point (18 atoms, 16 k-points, spin-polarised): 45 s on 4 vCPUs (Intel Xeon).", "r²SCAN+rVV10 single point, 16 runs: from 15 s (18 atoms, 96 k-points, spin-polarised, light settings) to 55 s (36 atoms, 64 k-points, spin-polarised, light settings) on 16 vCPUs, summing to 9.2 min.", "r²SCAN+rVV10 relaxation (18 atoms, 72 k-points, spin-polarised, 5 steps): 38 s on 16 vCPUs (Intel Xeon).", "r²SCAN+rVV10 single point with band energies, 2 runs (36 atoms, 64 k-points, spin-polarised): 1.8 min (bands at 11 k-points) and 6.5 min (bands at 72 k-points) on 16 vCPUs (Intel Xeon).", "r²SCAN+rVV10 single point with density of states (36 atoms, 18 k-points, 144-point k-mesh for the density of states, spin-polarised): 6.2 min on 16 vCPUs (Intel Xeon).", "r²SCAN+rVV10+SOC single point with density of states (36 atoms, 18 k-points, 144-point k-mesh for the density of states): 62 min on 16 vCPUs (Intel Xeon).", "r²SCAN+rVV10+SOC single point with band energies (36 atoms, 18 k-points, bands at 14 k-points): 91 s on 16 vCPUs (AMD EPYC).", "Together these used 23 vCPU-hours."]}}